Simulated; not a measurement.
{"formula": "AlPO4", "space_group": "I-4", "property": "electric field gradients and quadrupole couplings", "method": {"name": "r²SCAN", "program": "dft", "known_error": "In our tests on 74 crystals, 83 quadrupole couplings of various elements lay typically 10% from the measured ones, and within 25% four times in five, though small ones can be far off."}, "notes": ["The gradients are for atoms at rest. Vzz is the tensor's principal value of largest size. A coupling is the size of eQVzz/h, for the isotope's tabulated quadrupole moment Q (Stone, IAEA, INDC(NDS)-0833, 2021).", "The remaining notes are on the crystal's structure and ground state.", "A real form can lie above another if it is made at high pressure or temperature. DFT can also misrank two forms, as r²SCAN puts rutile above anatase, and hcp Co above bcc.", "The gap in r²SCAN is typically 20 to 30% too narrow, by our tests."], "caution": "The crystal's structure or ground state is in some doubt; see the notes after the results.", "structure": {"cell": {"a": 5.003, "c": 7.388}, "sites": [["Al", "2a", 0, 0, 0], ["P", "2c", 0, 0.5, 0.25], ["O", "8g", 0.0995, 0.2696, 0.1323]], "relaxed_in": "r²SCAN", "starting_structure": "a calculated one from the Materials Project"}, "values": {"sites": {"Al": {"Vzz_1e21_V_per_m2": 0.021, "asymmetry": 0.0, "Vzz_axis": "along c", "isotope": "27Al", "quadrupole_coupling_size_MHz": 0.074, "highest_NQR_line_MHz": 0.022}, "P": {"Vzz_1e21_V_per_m2": -0.198, "asymmetry": 0.0}, "O": {"Vzz_1e21_V_per_m2": 10.4, "asymmetry": 0.13, "isotope": "17O", "quadrupole_coupling_size_MHz": 6.47, "highest_NQR_line_MHz": 1.93}}}, "ground_state": {"method": "r²SCAN", "program": "dft", "energy_above_hull_meV_per_atom": 7, "magnetic_order": "none"}, "notes_on_the_results": {"notes": ["By Löwdin's projections, Al's p orbital along the axis of Vzz holds 0.35 electrons, and the two across it 0.35 each on average. These counts move charge from anions to cations, so they compare only between sites with like neighbours, and to about 0.03 electron. In our tests an imbalance of under 0.2 electron followed the gradient poorly.", "The remaining notes are on the crystal's structure and ground state.", "The crystal lies 7 meV per atom above another structure of this formula, a measured one (COD 9010367) in space group P3_121."]}, "run_times": {"this_property": ["r²SCAN single point with electric field gradients (6 atoms, 432 k-points): 6 s on 4 vCPUs (AMD EPYC).", "r²SCAN single point (6 atoms, 432 k-points): 5 s on 4 vCPUs (AMD EPYC).", "Together these used 44 vCPU-seconds."]}}